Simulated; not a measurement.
{"formula": "TlAlCl4", "space_group": "Pnma", "property": "refractive index and optical absorption", "method": {"name": "r²SCAN+rVV10 by independent particles, moved to HSE06's gap, without excitons, local fields, phonons or spin–orbit coupling", "program": "dft", "known_error": "In our tests on 54 crystals with direct gaps over 1.2 eV, it missed the refractive index measured below the gap by 3% on average, while Abbe numbers were about a quarter too high, and absorption near the edge was often only half the measured."}, "notes": ["If p, d or f levels of Tl form a band edge, spin–orbit coupling mixes them, which can brighten a weak or forbidden transition, though not one that parity forbids, and can shrink the spread between polarisations.", "The onsets share the error of HSE06's gap. In our tests on ten halides of Tl or Pb, HSE06 without spin–orbit coupling missed the measured gap by 0.3 eV on average, either way.", "In our tests on five halides of Tl or Pb, HSE06's gap with the coupling was 0.4 to 1.0 eV narrower than the measured one.", "Coordinates of k are in the reciprocal axes of the conventional cell.", "The remaining notes are on the crystal's structure and ground state.", "Without spin–orbit coupling, the gap in r²SCAN+rVV10 of a halide of Tl or Pb is typically about 10% too narrow.", "With spin–orbit coupling a gap in r²SCAN+rVV10 is usually too narrow, so it needn't be nearer the real one than the gap without."], "caution": "Some of these results are doubtful; see the notes after them.", "structure": {"cell": {"a": 10.573, "b": 6.932, "c": 9.211}, "sites": [["Tl", "4c", 0.1912, 0.25, 0.2069], ["Al", "4c", 0.0665, 0.25, 0.6878], ["Cl", "4c", 0.2368, 0.25, 0.5617], ["Cl", "4c", 0.3998, 0.25, 0.9435], ["Cl", "8d", 0.0689, 0.0009, 0.826]], "relaxed_in": "r²SCAN+rVV10", "starting_structure": "a calculated one from the Materials Project"}, "values": {"refractive_index_at_long_wavelengths": 1.78, "electronic_permittivity": 3.15, "refractive_index_at_589_nm": 1.81, "refractive_index_at_589_nm_by_polarisation": {"along a": 1.83, "along b": 1.79, "along c": 1.8}, "birefringence_at_long_wavelengths": 0.035, "birefringence_at_589_nm": 0.038, "abbe_number": 36, "onset_of_direct_absorption_at_1_per_μm_eV": 6.07, "onset_above_band_gap_eV": 0.24, "onset_of_direct_absorption_at_10_per_μm_eV": 6.29, "direct_absorption_at_589_nm_per_μm": 0, "efficiency_of_an_ideal_solar_cell_0.5_μm_thick_by_direct_absorption_percent": 0.0}, "ground_state": {"method": "r²SCAN+rVV10", "program": "dft", "energy_above_hull_meV_per_atom": 0, "magnetic_order": "none"}, "notes_on_the_results": {"notes": ["Every transition is moved up by 0.66 eV, which makes the least direct gap 5.90 eV, as in HSE06. The band gap in HSE06 is 5.82 eV, and without phonons nothing is absorbed between the two.", "The transition across r²SCAN+rVV10's least direct gap, at a point near k = (0, 0.36, 0.33), is weak: its Kane energy 2|p|²/m is 0.02 eV, as a mean over polarisations (0.00 along a, 0.02 along b and 0.03 along c). The first transition at that point whose mean Kane energy is 1 eV or more lies 0.28 eV higher.", "Some polarisation reaches 1 per μm at 5.96 eV, and at 6.11 eV all of them do, a spread of 0.15 eV. By axis, it is first reached at 5.96 eV along a, 6.11 eV along b and 6.06 eV along c.", "Up to 13 eV, the mean ε₂, smoothed, has peaks of 5.6 at 7.4 eV, 4.0 at 9.5 eV and 4.2 at 11.9 eV.", "Spin–orbit coupling, which is left out, narrows the least direct gap by 0.44 eV, and may move the onsets by as much."]}, "run_times": {"this_property": ["HSE06 single point with band energies (24 atoms, 12 k-points, bands at 8 k-points): 37 s on 32 vCPUs (AMD EPYC).", "r²SCAN+rVV10 single point with independent-particle optics, 2 runs (24 atoms, 24 k-points): 35 s (1 k-point for the optics, 66 empty bands) and 11 min (120 empty bands) on 4 vCPUs (AMD EPYC).", "Together these used 65 vCPU-minutes."]}}